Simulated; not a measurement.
{"formula": "GdCu2O4", "space_group": "C2/c", "property": "surface energy and band edges", "of": {"face": "(1 1 1)", "terminations": ["Cu, with O at 0.65 Å beneath it as cut", "O, with O at 0.19 Å and GdO at 0.31 Å beneath it as cut"]}, "method": {"name": "r²SCAN on a slab, with HSE06 for the band edges that are marked so", "program": "dft", "known_error": "Magnets with a gap are untested, and on ten faces of other crystals ionisation energies were on average 0.8 eV too low in r²SCAN and 0.4 eV off in HSE06, and up to 1.7 and 1.1 too low."}, "notes": ["Those differ slightly, which adds to the error of any difference between the runs, and can by itself fail a check.", "The slab was started in the crystal's magnetic order, and no other was tried at the face.", "The band edges are the crystal's own, and leave out the face's states in the gap, which either side may hold.", "The moments are sizes, for each element's outermost atoms, however deep those lie. Each is within a sphere whose radius is about 0.4 of its atom's shortest bond, so a change in that bond at the face changes the value by that alone.", "The cut breaks 9.6 Gd–O (2.41 to 2.43 Å) and 6.4 Cu–O (1.92 to 1.94 Å) bonds per nm², for the two new faces together.", "The slab's two sides differ, so its energy and stress are their means, and any pair of numbers is in the order of the terminations.", "The slab's atoms weren't shaken in DFT, so any distortion that orders the orbitals at the face may have been missed. In our tests with a U on six faces whose ions have a choice of orbitals, shaking lowered two surface energies, by 12 and 23%.", "The slab is bare and stoichiometric. A learned potential (PET-OMat, with Tb for Gd) chose its cut and starting positions, from which r²SCAN relaxed it, with its middle held. A reconstruction may have been missed.", "The remaining notes are on the crystal's structure and ground state.", "r²SCAN can choose the wrong magnetic order, or give one to a crystal that really has none."], "caution": "Some of these results are doubtful; see the notes after them.", "structure": {"cell": {"a": 7.926, "b": 9.613, "c": 5.656, "beta": 133.74}, "sites": [["Gd", "4e", 0, 0.3754, 0.25], ["Cu", "4a", 0, 0, 0], ["Cu", "4c", 0.25, 0.25, 0], ["O", "8f", 0.1526, 0.178, 0.1901], ["O", "8f", 0.2145, 0.4244, 0.1019]], "relaxed_in": "r²SCAN", "starting_structure": "a calculated one from the Materials Project", "slab": {"atoms": 112, "thickness_A": 20.0, "surface_cell": {"a": 6.23, "b": 10.09, "gamma": 97.4}}}, "values": {"mean_surface_energy_J_per_m2": 1.28, "ionisation_energy_eV": [4.75, 5.25], "electron_affinity_eV": [4.33, 4.83], "ionisation_energy_hse06_eV": [5.86, 6.2], "electron_affinity_hse06_eV": [4.01, 4.35], "filled_surface_states_above_valence_top_eV": 0.28, "mean_tensile_surface_stress_averaged_over_directions_N_per_m": 1.1, "outer_atoms_move_out_from_slab_middle_A": [{"Cu": -0.37}, {"O": -0.15}], "moment_within_spheres_of_topmost_atoms_μB": [{"Cu": 0.08, "Gd": 6.84}, {"Cu": {"least": 0.01, "greatest": 0.54}, "Gd": 6.85}], "their_moment_within_spheres_in_the_crystal_μB": [{"Cu": 0.57, "Gd": 6.89}, {"Cu": {"least": 0.02, "greatest": 0.57}, "Gd": 6.89}]}, "ground_state": {"method": "r²SCAN", "program": "dft", "energy_above_hull_meV_per_atom": 0, "magnetic_order": "antiferromagnetic"}, "notes_on_the_results": {"notes": ["Another cut of this face, which the learned potential puts about as low or lower, wasn't calculated to the end or failed a check.", "The remaining notes are on the crystal's structure and ground state.", "Without a U, the gap in r²SCAN of a compound with moments on an open d shell can be several times too narrow."]}, "run_times": {"this_property": ["The learned potential PET-OMat, first guess at the structure, which DFT may not use (14 atoms): 14 s on 4 vCPUs (AMD EPYC).", "The learned potential PET-OMat, screening and relaxations of candidate slabs, 3 runs (at most 96 atoms): from 2.4 min to 5.8 min (both of those: 1 face) on 16 vCPUs, summing to 14 min.", "r²SCAN single point, 18 runs (spin-polarised): from 31 s (14 atoms, 175 k-points) to 18 min (112 atoms, 15 k-points, cell with vacuum) on 16 vCPUs, summing to 88 min.", "r²SCAN single point, 3 runs (70 atoms, 90 k-points, spin-polarised, cell with vacuum): 8.1 to 13 min each on 32 vCPUs (AMD EPYC), summing to 30 min.", "r²SCAN relaxation in a fixed cell, 7 runs (spin-polarised, cell with vacuum): from 2.1 min (42 atoms, 16 k-points, 6 steps) to 11 min (112 atoms, 12 k-points, 5 steps) on 16 vCPUs (AMD EPYC), summing to 46 min.", "r²SCAN single point with band energies, 3 runs (spin-polarised): from 40 s (14 atoms, 5×5×5 k-mesh, bands at 1 k-point) to 14 min (112 atoms, 15 k-points, bands at 17 k-points, cell with vacuum) on 16 vCPUs (AMD EPYC), summing to 27 min.", "r²SCAN single point with band energies (14 atoms, 48 k-points, bands at 1 k-point, spin-polarised): 31 s on 4 vCPUs (AMD EPYC).", "r²SCAN single point with band energies (70 atoms, 90 k-points, bands at 29 k-points, spin-polarised, cell with vacuum): 8.8 min on 32 vCPUs (AMD EPYC).", "HSE06 single point with band energies (14 atoms, 48 k-points, bands at 3 k-points, spin-polarised): 85 s on 16 vCPUs (AMD EPYC).", "HSE06 single point, with its SCF unconverged, 2 runs (70 atoms, 6 k-points, spin-polarised, cell with vacuum): 23 to 25 min each on 32 vCPUs (AMD EPYC).", "HSE06 single point, with its SCF unconverged (42 atoms, 16 k-points, spin-polarised, cell with vacuum): 13 min on 16 vCPUs (AMD EPYC).", "HSE06 single point, 2 runs (70 atoms, 6 k-points, spin-polarised, cell with vacuum): 1.9 h each on 32 vCPUs (AMD EPYC).", "r²SCAN single point (70 atoms, 90 k-points, spin-polarised, cell with vacuum): 48 min on 32 vCPUs (AMD EPYC).", "HSE06 single point, unfinished (42 atoms, 16 k-points, spin-polarised, cell with vacuum): 20 h on 16 vCPUs (AMD EPYC).", "r²SCAN relaxation in a fixed cell, 2 runs (84 atoms, spin-polarised, cell with vacuum, 7 steps): 6.6 min (12 k-points) and 11 min (24 k-points) on 16 vCPUs (AMD EPYC).", "r²SCAN relaxation in a fixed cell (140 atoms, 24 k-points, spin-polarised, cell with vacuum, 4 steps): 11 min on 32 vCPUs (AMD EPYC).", "r²SCAN single point, 3 runs (spin-polarised): from 1.9 min (84 atoms, 8 k-points, cell with vacuum) to 12 min (84 atoms, 54 k-points, cell with vacuum) on 16 vCPUs (AMD EPYC), summing to 21 min.", "r²SCAN single point (140 atoms, 54 k-points, spin-polarised, cell with vacuum): 24 min on 32 vCPUs (Intel Xeon).", "HSE06 single point (84 atoms, 8 k-points, spin-polarised, cell with vacuum): 15 min on 32 vCPUs (AMD EPYC).", "Together these used 599 vCPU-hours.", "These runs were for 6 cuts of its faces together."]}}